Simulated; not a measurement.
{"formula": "YZnSn2", "space_group": "P4/nmm", "property": "optical response and colour of a metal", "method": {"name": "r²SCAN", "program": "dft", "known_error": "In our tests on 21 metals, its reflectance near 633 nm missed the measured one by 4 percentage points in the median, but by 19 to 28 in copper, TiN and AuAl₂, and in an earlier test by 38 in VN."}, "notes": ["The spectrum is that of independent particles, without local fields or spin–orbit coupling. The free electrons' damping isn't calculated, but taken as 0.1 eV. The transitions between bands are smeared by 0.1 eV, and their lifetimes, which would smooth peaks and dips, are left out.", "A reflectance is a flat surface's at normal incidence, and the colour is that of its mirror reflection in daylight. They and ε are means over polarisations. The film is free-standing and has that mean ε, and the sunlight is AM1.5G. The sphere is far smaller than the wavelength, and a value for a range is a mean over photon energy.", "The lowest plasmon is taken as the first energy at which ε₁ rises through zero with an ε₂ under 2, or under 5 if that zero is sharp. The strongest peak of energy loss can lie far higher. Over 8 eV ε₁ often grazes zero, so the plasmon can be many eV wide, and another zero could have counted. Its energy hasn't been tested against measurement.", "The remaining notes are on the crystal's structure and ground state.", "r²SCAN puts grey tin, the reference for Sn, about 0.1 eV per atom too far below white tin, the metal (against the real difference in Mehl et al., arXiv:2010.07168). So a metal's formation energy can be about 0.1 eV too high for each Sn atom, as our fit to measured intermetallics also finds, with a wide scatter. That changes its energy above the hull only where elemental Sn is a competing phase."], "values": {"unscreened_plasma_energy_of_free_electrons_eV": 5.24, "least_unscreened_plasma_energy_over_polarisations_eV": 3.93, "polarisation_of_plasmon_and_onset": "across c", "lowest_plasmon_eV": 13.99, "interband_onset_eV": null, "reflectance_percent": {"450 nm": 60, "550 nm": 56, "633 nm": 54, "650 nm": 53}, "permittivity_at_633_nm": {"ε1": 4.7, "ε2": 24}, "interband_ε2": {"0.5 eV": 77, "0.75 eV": 31, "1 eV": 21, "1.25 eV": 16, "1.5 eV": 19, "2 eV": 24, "3 eV": 18, "5 eV": 6.7}, "colour_CIELAB": {"L*": 80, "a*": -1, "b*": -4, "C*": 4}, "sunlight_absorbed_by_an_opaque_piece_percent": 39, "daylight_through_a_10_nm_film_percent": 17, "width_of_hyperbolic_range_eV": 0.0, "absorption_of_a_small_sphere_in_water_um2_per_um3": {"400 to 700 nm": 11, "700 to 1350 nm": 6.2}, "mean_interband_ε2_from_800_to_2500_nm": 27}, "structure": {"origin_choice": 2, "cell": {"a": 4.334, "c": 9.9}, "sites": [["Y", "2c", 0.25, 0.25, 0.2497], ["Zn", "2a", 0.75, 0.25, 0], ["Sn", "2b", 0.75, 0.25, 0.5], ["Sn", "2c", 0.25, 0.25, 0.8224]], "relaxed_in": "r²SCAN", "starting_structure": "a calculated one from the Materials Project"}, "ground_state": {"method": "r²SCAN", "program": "dft", "energy_above_hull_meV_per_atom": 32, "magnetic_order": "none"}, "notes_on_the_results": {"notes": ["The free electrons' plasma energy is 5.24 eV (5.8 across c and 3.9 along c). The plasmon is given for light polarised across c, where the crystal conducts best. That polarisation's ε₁ first rises through zero at 1.52 eV, but with an ε₂ of 17 that is too damped to count as a plasmon. The lowest zero that is sharp, or has little loss, is the plasmon at 13.99 eV.", "Up to 8 eV, the mean ε₂ of the transitions between bands has a local peak of 26 at 2.4 eV. For light polarised across c, the ε₂ of the transitions between bands is already over 1 at 0.3 eV, the lowest energy that is looked at, so no onset is given. A clear window, in which it stays under 1 just above the plasmon, is looked for only where the plasmon lies under 5 eV.", "At 633 nm, depending on the polarisation, it reflects 52% across c and 56% along c, a contrast of 4 points.", "The absorption of a small sphere of it in water has no strong, clear peak between 0.5 and 5 eV, but rises to 71 μm² per μm³ by 5 eV. The sphere's plasmon needs ε₁ near −3.5 and a small ε₂.", "From 1.24 eV to 1.52 eV, ε₁ is negative for one polarisation and positive for another, and that is the widest of several such stretches. But to count as hyperbolic it has to be larger in size than ε₂ in both, and no such range is 0.05 eV wide. Within that stretch it comes nearest at 1.33 eV, where ε is −6.4 + 17i across c and 6.7 + 17i along c."]}, "run_times": {"this_property": ["r²SCAN single point with independent-particle optics (8 atoms, 294 k-points, 63 empty bands): 12 min on 4 vCPUs (AMD EPYC)."]}}